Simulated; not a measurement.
{"formula": "Ti2Fe4Al3", "space_group": "P-3m1", "property": "magnetic ground state among collinear orders", "method": {"name": "r²SCAN", "program": "dft", "known_error": "On metals of V to Ni other than oxides and halides in our tests, it told rightly whether a magnet has a net moment or is an antiferromagnet in 82 of 96, made strong magnets' net moments 14% too large on average, and gave moments to 13 of 22 that have no magnetic order. Its competing phases and elements may have used any of our builds. Put on one zero, their energies agreed within 0.13 meV per atom in nine of ten, but about one magnetic run in fifty ended in another state."}, "notes": ["The moments are spins alone, and a site's is that within a sphere whose radius is about 0.4 of its atom's shortest bond.", "A label such as Fe1 counts that element's sites, in the structure's order.", "The polarisation is averaged over about 0.1 eV.", "r²SCAN puts the magnetic metals Cr, Fe and Co too low in energy beside many of their compounds, so one that has been made can seem unstable, most of all where that element is among its competing phases.", "In our tests r²SCAN made most magnetic metals' net moments too large, a few by over half. A weak moment can be several times too large, and even a large one may not be real."], "caution": "Some of these results are doubtful; see the notes after them.", "values": {"magnetic_order": "ferrimagnetic", "kind_of_order_is_decided_in_this_method": false, "net_moment_μB_per_formula_unit": 1.0, "magnetisation_T": 0.1, "site_moments_μB": {"Ti": -0.09, "Fe1": 1.29, "Fe2": -0.53}, "spin_polarisation_at_fermi_level_percent": 97, "whole_band_gap_of_the_insulating_spin_eV": 0.34, "list_of_orders": [{"order": "spins opposed in none of the Fe1–Fe1 pairs at 2.36 Å, all of the Fe2–Fe2 pairs at 2.89 Å, all of the Fe1–Fe2 pairs at 3.00 Å and none of the Fe1–Fe1 pairs at 4.13 Å", "energy_meV_per_magnetic_atom": -0.5}, {"order": "the ground state's order (spins opposed in none of the Fe1–Fe1 pairs at 2.36 Å, none of the Fe2–Fe2 pairs at 2.89 Å, all of the Fe1–Fe2 pairs at 3.00 Å and none of the Fe1–Fe1 pairs at 4.13 Å)", "energy_meV_per_magnetic_atom": 0}, {"order": "spins opposed in none of the Fe1–Fe1 pairs at 2.36 Å and 2/3 at 4.13 Å (1.5 μB on only half of the Fe)", "energy_meV_per_magnetic_atom": 1.5}, {"order": "spins opposed in all of the Fe1–Fe1 pairs at 2.36 Å, none of the Fe2–Fe2 pairs at 2.89 Å, all of the Fe1–Fe2 pairs at 3.00 Å and none of the Fe1–Fe1 pairs at 4.13 Å", "energy_meV_per_magnetic_atom": 7.0}]}, "structure": {"cell": {"a": 4.134, "c": 7.643}, "sites": [["Ti", "2d", "1/3", "2/3", 0.2102], ["Fe", "2c", 0, 0, 0.3454], ["Fe", "2d", "1/3", "2/3", 0.8931], ["Al", "1a", 0, 0, 0], ["Al", "2d", "1/3", "2/3", 0.5742]], "relaxed_in": "r²SCAN", "starting_structure": "a calculated one from the Alexandria database"}, "ground_state": {"method": "r²SCAN", "program": "dft", "energy_above_hull_meV_per_atom": 22}, "notes_on_the_results": {"notes": ["By their coarse meshes of k-points, the list's energies can be several meV off.", "The magnetic order is undecided, since the lowest states are too close to rank with confidence. One of them has opposed spins and no net moment, and the values are for another. Spins are parallel out to 2.89 Å, and opposed in all of the Fe1–Fe2 pairs at 3.00 Å and in none of the Fe1–Fe1 pairs at 4.13 Å.", "No state is clearly lower than this one, of those found from 22 collinear starts. The list's distances and energies, per Fe, are from rougher runs with fewer k-points, on the structure relaxed from parallel spins. With the two compared states relaxed and with the full k-points, this state lies 56 meV per Fe below the state whose large Fe spins are parallel. The list leaves out further states, from +2.1 up.", "It is a half-metal, with its gap in the minority spin."]}}